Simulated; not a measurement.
{"formula": "YNbO4", "space_group": "C2/c", "property": "point defect", "of": {"defect": "Mg on Y's site"}, "method": {"name": "DD-RSH-CAM supercell at one k-point, with the atoms held where r²SCAN left them after a search in PBEsol, and corrected for its size", "program": "VASP 6.6.1, with our DFT code for the band gap and the permittivities, and pydefect 0.10.1 for the correction", "known_error": "Four deep acceptors' levels were 0.4 to 1.2 eV deeper than measured."}, "notes": ["Charges from +3 to −1 were calculated, in a supercell of 60 atoms whose images lie 9.8 Å apart. There, at one mean-value k-point, away from Γ, VASP relaxed 14 defect structures with PBEsol, and then, with r²SCAN, the best at each charge that the defect held. A relaxation stops, often at its first step in the second functional, once it is predicted to gain under 4 meV more in the first or 8 meV in the second, and that gain is counted. One that runs out of steps may have up to 50 meV left. The size correction (after Kumagai and Oba) uses a static permittivity of 13 to 30 by axis.", "This Mg has no valence electron left to give once the defect's charge is −1, so at +3 the further holes are on the host's atoms, some of which may have formed a new bond. Only the nearest neighbours are listed, so longer bonds may be left out.", "The remaining notes are on the crystal's structure and ground state.", "In a wide-gap oxide of Ti, V, Nb, Ta, Mo or W, the gap in r²SCAN is typically 0 to 15% below the measured edge of absorption, by our tests."], "caution": "Some of these results are doubtful; see the notes after them.", "structure": {"cell": {"a": 7.084, "b": 10.985, "c": 5.093, "beta": 131.81}, "sites": [["Y", "4e", 0, 0.1285, 0.25], ["Nb", "4e", 0, 0.6081, 0.25], ["O", "8f", 0.1604, 0.2896, 0.6617], ["O", "8f", 0.2469, 0.4675, 0.2017]], "relaxed_in": "r²SCAN", "starting_structure": "a measured one from the Crystallography Open Database"}, "values": {"host_band_gap_eV": 6.39, "stable_charges": null, "transition_levels": [{"charges": "+3/+2", "above_valence_band_eV": 1.0, "below_conduction_band_eV": 5.39}, {"charges": "+2/-1", "above_valence_band_eV": null, "below_conduction_band_eV": null}]}, "ground_state": {"method": "r²SCAN", "program": "our DFT code", "energy_above_hull_meV_per_atom": 0, "magnetic_order": "none"}, "notes_on_the_results": {"notes": ["VASP then ran DD-RSH-CAM on five of the defect's structures and on the perfect cell, with the atoms held. Those are the states that were stable in r²SCAN or might become so, and the hybrid hasn't tested any other charge. The valence-band top is the perfect cell's highest level, moved by r²SCAN's step from its k-point to the true top, and the gap of 6.4 eV is DD-RSH-CAM's by our DFT code. DD-RSH-CAM's share of exact exchange falls from 100% at short range to 22% at long range, which is the inverse of the crystal's electronic permittivity, and is half way between at 0.3 Å. Where a band edge is made of d levels whose shell isn't full, DD-RSH-CAM's gap can be far too wide: by 1 to 3 eV in the monoxides from MnO to NiO (Liu et al., 2020, J. Phys.: Condens. Matter 32, 015502). In our tests it is 0.7 eV too wide in TiO₂, whose shell is empty, and in LiCoO₂, whose cobalt has no moment, it is 6.5 eV where HSE06 gives 4.2.", "The study in r²SCAN has these doubts. The closed shell at a charge of +1 came out unstable beside a stable open one, from whose structure it wasn't started. So a lower form or spin of it may have been missed, and its energy and levels aren't settled. The hybrid ran only on its structures, so a level beside a charge of +1 isn't settled here either.", "As the Fermi level rises through the gap, the defect's charge seems to go from +3 to +2, then −1. (+3/+2) lies 1.00 eV above the valence-band top and 5.39 eV below the conduction-band bottom. (+2/−1) isn't settled, and came out 1.83 eV above the valence-band top and 4.57 eV below the conduction-band bottom. It takes more than one electron at once (negative U), and there the charge +1 lies 0.52 eV higher and 0 lies 0.32 eV higher.", "Counting from the valence-band top, the study from r²SCAN's energies, in HSE06's gap of 5.2 eV, has (+3/+2) at 0.32 eV; (+2/−1) at 0.92 eV. That puts (+3/+2) 4.92 eV and (+2/−1) 4.32 eV below HSE06's conduction-band bottom. Not all of that study's levels are settled.", "At a charge of −1, it has 8 O at 2.17 to 2.53 Å, where Y had 8 O at 2.31 to 2.41 Å. At a charge of +2, with one unpaired electron and 91% of the atoms' spin on two O, it has 6 O at 2.00 to 2.26 Å, where Y had 8 O at 2.31 to 2.41 Å, and lies 0.6 Å off the site, and one O atom has moved 1.6 Å off its site. At a charge of +3, it has 7 O at 2.04 to 2.34 Å, where Y had 8 O at 2.31 to 2.41 Å, and lies 0.5 Å off the site, and 2 O atoms have moved 1.3 to 1.4 Å off their sites.", "At a charge of +2, DD-RSH-CAM leaves a force of 2.9 eV/Å, net of any in the perfect cell, on an atom, so that state might gain up to some tenths of an eV by relaxing.", "In the study in r²SCAN, the last hole at a charge of +3 is bound hardly more deeply, if at all, than one that traps itself in the perfect crystal, which gains 0.35 eV with its self-interaction avoided. So it may belong or pass to the host, and that charge may not be stable."]}, "run_times": {"this_property": ["Our DFT code, r²SCAN DFPT permittivity and Born charges with their ground state (12 atoms, 75 k-points): 52 s on 16 vCPUs (Intel Xeon).", "Our DFT code, RPA@r²SCAN dielectric matrix at one q-point with its ground state (12 atoms, 4 k-points, 1,326 empty bands, 150 eV screening cutoff): 18 s on 16 vCPUs (AMD EPYC).", "Our DFT code, DD-RSH-CAM single point (12 atoms, 45 k-points): 20 s on 16 vCPUs (AMD EPYC).", "Our DFT code, DD-RSH-CAM's screened stand-in single point with band energies (12 atoms, 45 k-points, bands at 6 k-points): 43 s on 16 vCPUs (AMD EPYC).", "Our DFT code, r²SCAN single point (12 atoms, 75 k-points): 4 s on 4 vCPUs (Intel Xeon).", "Our DFT code, HSE06 single point with band energies (12 atoms, 45 k-points, bands at 6 k-points): 35 s on 16 vCPUs (Intel Xeon).", "Our DFT code, r²SCAN single point with band energies (12 atoms, 128 k-points, bands at 4 k-points): 9 s on 4 vCPUs (Intel Xeon).", "Our DFT code, r²SCAN DFPT Γ-point phonons, permittivity and Born charges with their ground state (12 atoms, 75 k-points): 2.4 min on 16 vCPUs (Intel Xeon).", "pydefect, finite-size charge corrections, 28 runs: 2 to 3 s each on 4 vCPUs, summing to 63 s.", "Its runs, timed or not, include those on the perfect crystal, and the semilocal search for the defect's structures."]}}